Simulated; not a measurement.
{"formula": "Sr3GeO5", "space_group": "I4cm", "property": "Bader charges", "method": {"name": "r²SCAN, with Bader's analysis of the density", "program": "our DFT code", "known_error": "In our tests on over 100 crystals, our DFT code's and VASP's mean charges of an element differed by 0.01 e in the median, and by about 0.3 e at most, in perchlorates, where our DFT code's match a calculation with all the electrons."}, "notes": ["Sites are numbered by element in the order of the structure's list, and are given only where an element's atoms differ by 0.05 e or more.", "A Bader charge is not an oxidation state: in a salt it's usually smaller, and in an alloy it also counts how the atoms share the space.", "Our own script averages the atoms' charges, and gives any maximum of the density on a bond between two like atoms of a non-metal or metalloid to those atoms.", "The remaining notes are on the crystal's structure and ground state.", "The gap in r²SCAN is typically 20 to 30% too narrow, by our tests."], "caution": "The crystal's structure or ground state is in some doubt; see the notes after the results.", "structure": {"cell": {"a": 6.878, "c": 11.27}, "sites": [["Sr", "4a", 0, 0, 0], ["Sr", "8c", 0.1804, 0.6804, 0.2411], ["Ge", "4b", 0.5, 0, 0.4899], ["O", "4a", 0, 0, 0.2303], ["O", "8c", 0.1406, 0.6406, 0.5869], ["O", "8c", 0.1407, 0.6407, 0.8928]], "relaxed_in": "r²SCAN", "starting_structure": "a calculated one from the Materials Project"}, "values": {"mean_charges_e": {"Sr": 1.6, "Ge": 2.36, "O": -1.43}, "charges_of_unlike_sites_e": {"O1": -1.52, "O2": -1.41, "O3": -1.41}, "mean_basin_volumes_Å3": {"Sr": 16.5, "Ge": 7.7, "O": 15.2}}, "ground_state": {"method": "r²SCAN", "program": "our DFT code", "energy_above_hull_meV_per_atom": 24, "magnetic_order": "none"}, "notes_on_the_results": {"notes": ["The remaining notes are on the crystal's structure and ground state.", "Another structure of this formula, one from the Materials Project in space group P4/ncc, lies 18 meV per atom below the crystal."]}, "run_times": {"this_property": ["Our DFT code, r²SCAN single point with Bader charges (18 atoms, 144 k-points): 21 s on 4 vCPUs (AMD EPYC)."]}}